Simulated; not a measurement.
{"formula": "Mg2TiO4", "space_group": "P4_122", "property": "barrier to an atom's migration", "of": {"atom": "O", "mechanism": "interstitial", "path": "the easiest that leads in all three directions"}, "method": {"name": "r²SCAN in a supercell, on paths from nudged elastic bands in the learned potential PET-OMat", "program": "The DFT code, with UPET 0.3.1 and ASE 3.30 for the paths", "known_error": "For insulators' own interstitials we have compared only four barriers with measurements, and plain r²SCAN was 0.2 to 0.4 eV too low for F in three fluorites, and 0.06 for Ag in AgBr."}, "notes": ["The barrier is the least energy, above the lowest form of one isolated interstitial, at which the hops that were found join into one network in three directions. The energy to make the interstitial, its binding to other defects, and zero-point motion are left out.", "Each energy has its own size correction, for the strain between the defect and its periodic copies, which the potential finds in a cell of 280 atoms.", "The limiting hop is that of DFT's path, and needn't be the one that sets the potential's own barrier.", "Within one search, any second potential only recalculates the energies, with no atom moved, and its figures aren't given here.", "An element's sites are numbered in the order in which the structure lists them.", "The search follows a limited number of forms and hops, and can miss a lower path.", "Fixed settings of the search for hops, unless a run says otherwise: BFGS relaxes the defect's forms to 0.015 eV/Å or for 150 steps, whichever comes first. Each hop is first relaxed halfway along, in up to 5 of the roomiest ways past the atoms in between. Only hops that may bear on a barrier, and a few more, get a band, by one of those ways. Another way gets one only if its middle lies below that band's top, so a lower way can be missed. A band starts with 5 to 9 images between its ends, and has springs of 1 eV/Å² and the improved tangent. FIRE moves it to 0.3 eV/Å or for 25 steps, and then, with its top image climbing and looser limits for the others, to 0.04 eV/Å or for 80 steps. A band that passes a resting place is split there. A top image that hasn't settled is then moved on its own, by BFGS. A hop is given up if its ends relax to other places, if over 0.12 eV/Å is left on its top image, or if an atom jumps over 2.2 Å between images. In a larger cell BFGS relaxes each form and saddle to 0.01 eV/Å or for 110 steps, with a saddle kept from moving along its unstable mode, or along its band if none is found. It counts as lost there if its fastest atom's distance to one of its 4 nearest neighbours changes by over 0.3 Å. Any band still running 120 minutes into the search is stopped, and so is any relaxation at 180 minutes.", "Fixed settings of the denser bands in PET-OMat: up to 12 hops that still have no saddle, and may decide the easiest path or the barrier that was asked for, get such bands from two starts, and keep the lower. Those have 7 to 35 images between their ends, whatever number the run has set, and springs of 5 eV/Å². FIRE moves them whole for up to 250 steps, and only then do their top images climb, by BFGS. They are given up 220 minutes into the search, and in this potential the search's other two limits on time are 180 minutes longer than usual.", "Fixed settings of DFT's correction of a hop: it takes up to 10 quasi-Newton steps, which start from the potential's force constants and move no atom over 0.2 Å. They end once the next is predicted to change the energy by under 0.02 eV, or 0.06 after the last that is allowed, and that change is added. A saddle whose first forces reach 0.15 eV/Å (rms) is also tested by a step off it, if any step is left.", "The remaining notes are on the crystal's structure and ground state.", "In a wide-gap oxide of Ti, V, Nb, Ta, Mo or W, the gap in r²SCAN is typically 0 to 15% below the measured edge of absorption, by our tests."], "structure": {"cell": {"a": 5.978, "c": 8.396}, "sites": [["Mg", "4a", 0, 0.2485, 0], ["Mg", "4c", 0.2521, 0.2521, 0.375], ["Ti", "4b", 0.5, 0.2365, 0], ["O", "8d", 0.0266, 0.2627, 0.7523], ["O", "8d", 0.2607, 0.4831, 0.9834]], "relaxed_in": "r²SCAN", "starting_structure": "a calculated one from the Materials Cloud three-dimensional crystals database, as copied in the data set Massive Atomic Diversity"}, "values": {"barrier_in_all_three_directions_eV": 0.84, "hops_calculated_in_DFT": [{"between": "form A and form F", "atoms_move_in_step": false, "atoms_move_by_Å": [2.35, 0.82, 0.77], "saddle_above_the_lowest_form_eV": 0.83}, {"between": "form A and form A", "atoms_move_by_Å": [2.06, 0.77, 0.77], "saddle_above_the_lowest_form_eV": 0.84}, {"between": "form A and form F", "atoms_move_in_step": false, "atoms_move_by_Å": [2.39, 0.82, 0.77], "saddle_above_the_lowest_form_eV": 0.84}, {"between": "form A and form C", "atoms_move_by_Å": [1.71, 0.86, 0.77], "saddle_above_the_lowest_form_eV": 0.84}, {"between": "form C and form F", "atoms_move_in_step": false, "atoms_move_by_Å": [2.36, 0.86, 0.82], "saddle_above_the_lowest_form_eV": 0.84}, {"between": "form A and form E", "atoms_move_by_Å": [2.34, 0.81, 0.8], "saddle_above_the_lowest_form_eV": 0.84}, {"between": "form C and form C", "atoms_move_by_Å": [1.39, 0.86, 0.86], "saddle_above_the_lowest_form_eV": 0.84}, {"between": "form C and form C", "atoms_move_by_Å": [2.38, 0.81, 0.81], "saddle_above_the_lowest_form_eV": 0.9}, {"between": "form B and form B", "atoms_move_by_Å": [2.6, 0.91], "saddle_above_the_lowest_form_eV": 0.9}, {"between": "form A and form B", "atoms_move_by_Å": [2.36, 0.91, 0.8], "saddle_above_the_lowest_form_eV": 0.9}, {"between": "form A and form C", "atoms_move_by_Å": [1.83, 0.81, 0.8], "saddle_above_the_lowest_form_eV": 0.9}, {"between": "form D and form E", "atoms_move_by_Å": [2.52, 0.89, 0.8], "saddle_above_the_lowest_form_eV": 0.94}, {"between": "form A and form F", "atoms_move_in_step": false, "atoms_move_by_Å": [2.31, 0.87, 0.8], "saddle_above_the_lowest_form_eV": 0.94}, {"between": "form A and form E", "atoms_move_in_step": false, "atoms_move_by_Å": [2.29, 0.8, 0.8], "saddle_above_the_lowest_form_eV": 0.95}], "energy_above_the_lowest_form_eV": {"form A": 0.0, "form B": 0.04}, "neighbours_of_the_atom_that_moves_farthest": {"at_the_limiting_saddle": "1 Ti at 1.88 Å, 2 Mg at 2.12 to 2.26 Å and 2 O at 1.77 to 1.86 Å", "nearest_other_atom_there": "Mg at 2.58 Å", "nearest_Ti_there_had_they_not_moved": "1.76 Å"}, "size_correction_in_the_barrier_eV": 0.01, "by_the_learned_potential_alone": {"barrier_in_all_three_directions_eV": 0.68, "energies_along_the_limiting_hop_without_size_correction_eV": [0.0, 0.34, 0.2, 0.65, 0.15, 0.26, 0.35, 0.16, 0.03, 0.21, 0.66, 0.39, 0.24], "limiting_hop_bows_by_Å": 1.4}}, "ground_state": {"method": "r²SCAN", "program": "dft", "energy_above_hull_meV_per_atom": 5, "magnetic_order": "none"}, "notes_on_the_results": {"notes": ["The supercell has 56 atoms and repeats every 8.5 Å, with the crystal's lattice held. The supercell is neutral, but its interstitial may pass charge to the crystal's bands, and a real one may be charged. PET-MAD was tried first, but didn't reach the saddle of a hop that might decide the barrier.", "The potential's own figures, the hops' lengths, the neighbours at the saddle and the size corrections come from structures that the learned potential PET-OMat relaxed and DFT didn't. The potential was trained on PBE.", "As the potential relaxes it, without DFT, the interstitial can rest in several forms. Form A is a pair of O atoms 1.49 Å apart, in place of one on a site of O1. Form B, which is 0.03 eV higher, is at (0.30, 0.07, 0.10), with 1 Ti at 1.97 Å, 2 Mg at 2.07 to 2.27 Å and 1 O at 1.51 Å. Form C, which is 0.17 eV higher, is a pair of O atoms 1.52 Å apart, in place of one on a site of O1. Form D, which is 0.19 eV higher, is at (0.47, 0.12, 0.24), with 2 Mg at 2.00 to 2.05 Å, 1 Ti at 2.10 Å and 1 O at 1.49 Å. Form E, which is 0.21 eV higher, is a pair of O atoms 1.49 Å apart, in place of one on a site of O2. Form F, which is 0.25 eV higher, is a pair of O atoms 1.50 Å apart, in place of one on a site of O2.", "The path passes a resting place that DFT didn't calculate, and that the potential, on a structure that it alone relaxed, puts within 0.01 eV of the lowest form. If DFT had it lower than that form, the barrier would be higher by the difference. For the lowest interstitial, the limiting saddle, the other form and 9 of the other saddles, DFT's energy is that of a structure which the potential relaxed and DFT didn't, since DFT's forces on it were already small.", "In the potential, and before any correction for the cell's size, the limiting hop has a resting place on the way, 0.62 eV below the saddle.", "The interstitial and the saddle were both started with a spin, and ended with none.", "On the potential's interstitial and saddle, r²SCAN found forces of 0.10 eV/Å (rms), for which the change from relaxing, under 0.02 eV, was only estimated.", "Of 58 candidate hops, the potential has a finished band for 50. The search dropped 6 of the 58 beforehand, for lying over about 5 eV halfway or for sliding to another resting place. With no correction for the cell's size, it has the limiting hop's top at 0.66 eV. The lowest hops that this calculation left to the potential are one from form A to form B, of 0.80 Å, with its top at 0.24 eV; one from form A to form C, of 1.08 Å along ⟨111⟩, at 0.33 eV; one from form B to form C, in which 2 atoms move together, by 1.17 and 0.86 Å, at 0.34 eV. Those with no finished band include one from form D to form E, in which 3 atoms move, by 2.54, 0.89 and 0.81 Å, whose roughly relaxed middle lies at 1.50 eV.", "The easiest path, which crosses the crystal along c, takes 0.33 eV, by a calculation that rests partly on structures which only the potential PET-MAD relaxed."]}, "run_times": {"this_property": ["The learned potential PET-MAD, relaxations and nudged elastic bands for an interstitial's hops, then single points of the smaller cell in PET-OMat (57 atoms, at least 38 paths, minima and saddles relaxed again with 281 atoms): 4.3 h on 16 vCPUs (AMD EPYC).", "The learned potential PET-OMat, relaxations and nudged elastic bands for an interstitial's hops, then single points of the smaller cell in PET-MAD (57 atoms, at least 50 paths, minima and saddles relaxed again with 281 atoms): 4.4 h on 16 vCPUs (AMD EPYC).", "The learned potential PET-OMat, finite-difference Hessian to precondition DFT's steps, 16 runs (57 atoms): 30 to 36 s each on 4 vCPUs (Intel Xeon), summing to 8.8 min.", "r²SCAN single point, 20 runs (57 atoms, 1 k-point, spin-polarised): 23 to 30 s each on 4 vCPUs (AMD EPYC), summing to 9.0 min.", "Together these used 140 vCPU-hours."]}}